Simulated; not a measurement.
{"material": "amorphous Ge₂₉Sn₂₇In₂₃Zn₂₁ oxide", "family": "amorphous oxide semiconductors", "design": {"base": "Sn", "second": "In", "second_percent": 23, "third": "Ge", "third_percent": 29, "fourth": "Zn", "fourth_percent": 21}, "nominal_atomic_percent": {"Ge": 10.84, "In": 8.6, "O": 62.62, "Sn": 10.09, "Zn": 7.85}, "method": "One cell of this glass, which learned potentials quenched from the melt and DFT then relaxed. One cell's values scatter about the glass's. Springs kept the hot anions from pairing. So fast a quench leaves more disorder than a real glass has, and the composition may really crystallise or unmix. VASP then calculated the cells in r²SCAN+rVV10 at one k-point, without spin. A cell counts as relaxed if no force is over 0.15 eV/Å. A learned potential proposes how the ions follow a strain or a field, and directions in which it slides are pinned. That can leave one cell's modulus a fifth too high. The moduli are Voigt's averages, an upper bound. Neighbours are counted within 1.32 times the cation's usual distance to its three nearest anions, and their means are over the cations. The mean bond length averages each kind of bond's median. The formation energy is from the elements' crystals and molecules, whose runs had their own cutoff and k-meshes, with no correction. The electrons' responses are plain r²SCAN's. The spectrum is of independent electrons on a finer mesh, with the empty bands raised by HSE06's shift. Tauc's line is fitted where α is 30,000 to 200,000 per cm, and no gap is given where it ends well below the cells' lowest transitions. The index is at 633 nm, from ε∞ in a finite field, with that spectrum's dispersion.", "check_against_measurements": {"summary": "Against measurements on dense films and bulk glasses of oxides and oxynitrides, this method's mean error, and its root-mean-square error in a change, were: density 1% low and 5% (45 cases); Young's modulus 18% low and 21% (29 cases); index 1% high and 3% (34 cases); dielectric constant κ 3% low and 37% (76 cases); Tauc gap 13% low and 23% (31 cases, and 1 with no value). Over amorphous materials of all sorts, they were 1% high and 2% for 50 bond lengths, and 1% high and 13% for 53 coordination numbers. No formation energy or thermal conductivity was compared.", "properties": {"density": {"bar": "met", "least_change_taken_as_resolved": "12%"}, "Young's modulus": {"bar": "missed, with an error in a change of 21% (23% among films), against a bar of 11% and 64% for predicting no change", "least_change_taken_as_resolved": "26%"}, "refractive index": {"bar": "missed, with an error in a change of 4.1% among films, against a bar of 3.5% and 19% for predicting no change", "least_change_taken_as_resolved": "7%"}, "dielectric constant κ": {"bar": "missed, with an error in a change of 37% (45% among films), against a bar of 15% and 90% for predicting no change", "least_change_taken_as_resolved": "57%"}, "mean bond length": {"bar": "missed, with an error in a change of 2.7% among films, against a bar of 2% and 22% for predicting no change", "least_change_taken_as_resolved": "4%"}, "mean coordination number": {"bar": "missed, with an error in a change of 13% (15% among films), against a bar of 10% and 69% for predicting no change", "least_change_taken_as_resolved": "17%"}}}, "atoms_in_the_cell": {"Ge": 11, "In": 10, "O": 64, "Sn": 10, "Zn": 7}, "density_g_per_cm3": 6.043, "youngs_modulus_gpa": 105.609, "mean_coordination": 5.132, "mean_bond_length_angstrom": 2.026, "formation_energy_ev_per_atom": -1.747, "bulk_modulus_gpa": 101.471, "shear_modulus_gpa": 39.806, "failures": [], "structure_from_the_learned_potential": {"cubic_cell_side_angstrom": 10.948, "positions_angstrom": {"Ge": [[5.39, 10.514, 6.575], [5.998, 2.606, 9.481], [10.248, 3.837, 0.445], [8.2, 7.482, 10.227], [1.799, 8.713, 3.14], [8.23, 10.77, 4.408], [6.048, 5.894, 8.336], [4.237, 2.534, 0.937], [2.038, 1.832, 4.79], [6.97, 6.009, 1.523], [3.468, 6.103, 3.762]], "In": [[7.723, 8.324, 6.962], [2.96, 0.62, 9.303], [10.67, 9.264, 8.442], [5.547, 8.351, 4.071], [2.415, 9.614, 6.16], [5.366, 0.907, 3.555], [4.29, 8.39, 8.663], [1.186, 0.9, 1.304], [8.705, 4.29, 8.732], [4.917, 3.044, 6.465]], "O": [[4.478, 2.478, 2.65], [10.135, 0.533, 1.486], [3.314, 7.888, 3.637], [3.106, 3.15, 5.433], [5.383, 1.088, 5.701], [0.97, 10.627, 7.385], [1.032, 8.869, 4.68], [4.55, 9.234, 5.685], [7.745, 5.305, 2.981], [9.752, 0.247, 8.826], [9.36, 8.097, 0.54], [9.452, 3.014, 3.576], [5.408, 9.964, 2.662], [7.396, 1.741, 8.915], [2.978, 5.822, 5.37], [4.407, 9.882, 10.437], [3.937, 10.463, 7.763], [3.589, 3.853, 10.938], [7.27, 7.302, 5.069], [1.491, 10.374, 10.408], [10.074, 6.938, 3.827], [1.604, 2.092, 3.128], [5.777, 2.114, 0.177], [3.117, 1.282, 0.404], [9.448, 2.9, 7.306], [4.614, 2.297, 8.434], [4.592, 6.075, 9.291], [5.238, 6.157, 3.898], [6.645, 4.219, 9.137], [2.906, 5.352, 2.285], [8.742, 3.041, 0.6], [5.802, 5.005, 6.769], [6.472, 7.874, 10.376], [2.781, 7.706, 9.948], [6.882, 7.736, 2.173], [2.335, 10.156, 2.234], [7.474, 1.058, 3.371], [1.758, 5.599, 10.527], [9.065, 0.816, 5.612], [8.76, 4.837, 5.436], [2.247, 4.658, 7.976], [6.636, 3.272, 5.086], [2.491, 7.988, 7.462], [9.701, 8.676, 6.617], [0.402, 6.074, 6.801], [8.999, 9.659, 3.327], [4.19, 7.817, 1.142], [0.841, 3.005, 0.754], [1.279, 7.936, 1.624], [5.856, 7.551, 7.578], [10.442, 4.383, 9.731], [1.441, 2.025, 8.875], [0.022, 7.458, 9.412], [7.902, 6.312, 8.531], [8.542, 8.859, 9.043], [0.763, 4.617, 4.188], [10.542, 5.183, 1.604], [5.493, 5.266, 1.113], [0.736, 2.383, 5.945], [6.645, 10.167, 7.792], [6.945, 9.879, 5.238], [7.421, 10.405, 0.315], [8.121, 5.884, 0.177], [2.819, 0.322, 4.94]], "Sn": [[8.632, 2.769, 5.395], [1.573, 4.584, 6.053], [3.742, 5.924, 0.271], [10.927, 1.444, 7.637], [7.84, 10.81, 9.338], [9.825, 5.011, 3.555], [2.666, 9.078, 0.441], [1.579, 6.516, 8.566], [6.805, 5.329, 4.926], [5.832, 9.142, 0.838]], "Zn": [[8.807, 1.836, 2.079], [1.852, 3.709, 9.803], [8.463, 7.833, 3.485], [1.552, 3.943, 2.446], [10.761, 7.465, 5.564], [0.079, 6.87, 0.464], [9.263, 9.847, 1.29]]}}, "structure_relaxed_by_dft": {"cubic_cell_side_angstrom": 10.825, "positions_angstrom": {"Ge": [[5.404, 10.352, 6.554], [6.056, 2.688, 9.41], [9.916, 3.794, 0.265], [8.237, 7.366, 10.113], [1.736, 8.669, 3.076], [8.148, 10.601, 4.425], [5.969, 5.789, 8.326], [4.236, 2.474, 0.965], [2.128, 1.874, 4.563], [6.948, 5.888, 1.487], [3.313, 6.042, 3.773]], "In": [[7.667, 8.215, 6.97], [3.04, 0.704, 9.184], [10.682, 9.196, 8.449], [5.462, 8.208, 4.024], [2.416, 9.565, 6.024], [5.157, 0.819, 3.635], [4.189, 8.296, 8.513], [1.105, 0.912, 1.152], [9.295, 4.915, 7.766], [4.842, 2.994, 6.49]], "O": [[4.454, 2.451, 2.679], [9.976, 0.523, 1.52], [3.239, 7.833, 3.591], [3.174, 3.208, 5.241], [5.412, 1.083, 5.762], [0.961, 10.514, 7.195], [0.961, 8.893, 4.602], [4.497, 9.099, 5.647], [7.669, 5.22, 3.011], [9.716, 0.312, 8.784], [9.301, 7.953, 0.644], [9.287, 2.944, 3.598], [5.333, 9.814, 2.646], [7.273, 1.692, 8.674], [2.697, 5.92, 5.363], [4.388, 9.769, 10.307], [3.869, 10.338, 7.66], [3.487, 3.773, 0.066], [7.176, 7.2, 5.05], [1.424, 10.28, 10.205], [10.019, 6.816, 3.813], [1.583, 2.101, 2.939], [5.784, 2.099, 0.204], [3.117, 1.218, 0.412], [9.458, 2.885, 7.134], [4.564, 2.32, 8.458], [4.461, 6.043, 9.242], [5.079, 6.035, 3.913], [6.656, 4.284, 9.07], [2.816, 5.303, 2.271], [8.47, 2.946, 0.585], [5.639, 4.957, 6.725], [6.486, 7.685, 10.312], [2.612, 7.768, 9.73], [6.793, 7.599, 2.177], [2.289, 10.101, 2.169], [7.33, 1.023, 3.452], [1.754, 5.58, 10.469], [9.001, 0.746, 5.635], [8.601, 4.787, 5.558], [2.237, 4.611, 7.885], [6.51, 3.224, 5.029], [2.244, 7.887, 7.283], [9.654, 8.537, 6.636], [0.165, 5.795, 6.791], [8.921, 9.5, 3.35], [4.125, 7.7, 1.086], [0.674, 2.932, 0.549], [1.243, 7.869, 1.581], [5.765, 7.425, 7.521], [10.294, 4.386, 9.489], [1.495, 2.023, 8.679], [10.713, 7.258, 9.286], [7.902, 6.374, 8.383], [8.546, 8.834, 9.046], [0.758, 4.497, 4.124], [10.402, 5.008, 1.571], [5.47, 5.113, 1.132], [0.88, 2.314, 5.815], [6.555, 9.967, 7.846], [6.871, 9.728, 5.288], [7.344, 10.309, 0.382], [8.148, 5.751, 0.195], [3.003, 0.385, 4.717]], "Sn": [[8.434, 2.656, 5.37], [1.546, 4.427, 5.986], [3.725, 5.798, 0.347], [0.009, 1.421, 7.497], [7.81, 10.743, 9.298], [9.714, 4.903, 3.531], [2.631, 9.023, 0.413], [1.56, 6.428, 8.528], [6.654, 5.258, 4.924], [5.791, 9.008, 0.823]], "Zn": [[8.591, 1.776, 2.076], [1.763, 3.652, 9.724], [8.38, 7.681, 3.466], [1.415, 3.938, 2.216], [10.703, 7.416, 5.523], [0.095, 6.704, 0.506], [9.171, 9.699, 1.33]]}}, "run_times": ["melt and quench on the learned potential PET-MAD-S 1.6 (with VASP's single points, to correct its pressure), 6 runs (96 to 104 atoms): 2,144 to 7,072 s each on 16 vCPUs (AMD EPYC, Intel Xeon).", "r²SCAN+rVV10 relaxation in VASP, 6 runs (96 to 104 atoms): 883 to 3,405 s each on 16 vCPUs (AMD EPYC, Intel Xeon).", "r²SCAN response to a field in VASP, 4 runs (99 to 104 atoms): 2,911 to 3,251 s each on 16 vCPUs (AMD EPYC).", "r²SCAN+rVV10 force constants in VASP, 4 runs (99 to 104 atoms): 1,617 to 2,620 s each on 16 vCPUs (AMD EPYC).", "r²SCAN+rVV10 elastic constants in VASP, 6 runs (96 to 104 atoms): 3,205 to 4,403 s each on 16 vCPUs (AMD EPYC, Intel Xeon).", "HSE06 levels in VASP, 4 runs (99 to 104 atoms): 263 to 416 s each on 16 vCPUs (AMD EPYC).", "r²SCAN optical spectrum in VASP, 4 runs (99 to 104 atoms): 1,084 to 3,546 s each on 16 vCPUs (AMD EPYC, Intel Xeon)."]}